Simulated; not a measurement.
{"formula": "BiSbTeSe2", "space_group": "R3m", "property": "the electronic and static permittivities, Born charges and optical vibrations at Γ", "method": {"name": "the dielectric response, starting from the crystal as relaxed in RPBE", "program": "our DFT code", "run_in": "RPBE", "as_run": ["Our DFT code calculated the response to a field and the vibrations at Γ by perturbation theory in RPBE, for the relaxed crystal. The k-mesh may be coarse for the vibrations. It wasn't refined further, since a small error in their forces would change the static permittivity by under 4%."], "by_quantity": ["birefringence: RPBE, of the electrons alone, at long wavelengths; in size", "refractive index: RPBE, of the electrons alone, at long wavelengths"], "in_general": "Perturbation theory gives the electronic permittivity and, except in most magnets, the Born charges. Where it can't take the ground state's functional, another stands in. Harmonic vibrations give the ions' part. Against measurements, r²SCAN's electronic permittivity was typically 5% off (HSE06's 2%), at worst 31% high or 66% low, and the top frequency 3%. Across 120 crystals, r²SCAN's static permittivity was typically 4% off below 20, and 21% above. Our DFT code gives the electrons' response and force constants. A repeat uses VASP. Our own scripts take slopes where runs give only forces or Berry phases, impose symmetry and sum rules, find the modes, and apply Gonze and Lee's formulas.", "caveats": ["The real crystal has Bi and Sb mixed on one site, and Te and Se on another. This is an ordered model of it, with one element in each plane."]}, "notes": ["Our DFT code calculated the response to a field and the vibrations at Γ by perturbation theory in RPBE, for the relaxed crystal. The k-mesh may be coarse for the vibrations. It wasn't refined further, since a small error in their forces would change the static permittivity by under 4%."], "caution": "Some of these results are doubtful; see the notes after them.", "structure": {"cell": {"a": 4.257, "c": 36.793}, "sites": [["Bi", "3a", 0, 0, 0], ["Sb", "3a", 0, 0, 0.23], ["Te", "3a", 0, 0, 0.8491], ["Se", "3a", 0, 0, 0.3753], ["Se", "3a", 0, 0, 0.6135]], "relaxed_in": "RPBE", "starting_structure": "a calculated one, made by putting other elements into a structure from the Materials Project or the Crystallography Open Database and relaxing it with the learned potential PET-OMat"}, "values": {"electronic_permittivity": 13.69, "static_permittivity": 61.4, "refractive_index": 3.701, "birefringence": 2.263, "lowest_optical_vibration_at_Γ_in_cm⁻¹": 36, "highest_vibration_at_Γ_without_the_longitudinal_shift_in_cm⁻¹": 175, "highest_vibration_at_Γ_with_the_longitudinal_shift_in_cm⁻¹": 176}, "notes_on_the_results": {"notes": ["Electronic permittivity ε∞, with the ions held: 18.47 in the plane of a and b and 4.14 along c, with a mean of 13.69. Well below the gap and above the vibrations, the mean gives a refractive index of 3.701, and the birefringence is 2.263, with the lower index for a field along c. In RPBE, whose gaps are usually too narrow, the least direct gap is only 1.12 eV, and spin–orbit coupling is left out, so the index and the figures that follow from it may be far off.", "Born charges in e, as means over directions: Bi +4.90 (principal values +0.95, +6.87 and +6.87), Sb +4.41 (principal values +0.77, +6.22 and +6.22), Te −2.30 (principal values −3.35, −3.35 and −0.20), Se1 −3.13 (principal values −4.47, −4.47 and −0.45), Se2 −3.87 (principal values −5.27, −5.27 and −1.07). For a shift and a field along c they are +0.95, +0.77, −0.20, −0.45 and −1.07.", "Static permittivity, with the ions free and the cell held: 89.9 in the plane of a and b and 4.43 along c, with a mean of 61.4. Of the 47.7 that the ions add to the mean, 45.5 comes from the vibration at 67 cm⁻¹ (kinetic energy 56% Se, 30% Sb and 11% Bi). The lowest vibration that adds 0.1 or more is at 36 cm⁻¹ (45% Bi, 24% Sb and 24% Te), and adds 1.73. The polar vibrations' mean frequency, weighted by what each adds and taken over inverse squares, is 64 cm⁻¹.", "Optical vibrations at Γ, without the longitudinal shift, in cm⁻¹: 36* (×2), 61*, 67* (×2), 112* (×2), 123* (×2), 137*, 162*, 175*. Those marked * are infrared-active. The lowest one's kinetic energy is 45% Bi, 24% Sb and 24% Te, and the highest one's 55% Sb, 30% Te and 12% Se. With the field that a long polar wave brings, the highest frequency in any direction is 176 cm⁻¹."], "on_the_method": {"caveats": ["In RPBE, whose gaps are usually too narrow, the least direct gap is only 1.12 eV, and spin–orbit coupling is left out, so the index and the figures that follow from it may be far off.", "Its layers, chains or molecules are all but unbound in this functional, so its volume probably depends on where the relaxation stopped."]}}, "run_times": {"this_calculation": ["Our DFT code, RPBE DFPT Γ-point phonons, permittivity and Born charges with their ground state (5 atoms, 128 k-points, 1,372-point k-mesh for the density and further k-points of its own for the field's response): 4.5 min on 4 vCPUs (AMD EPYC)."]}}